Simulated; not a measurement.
{"formula": "Rb2MoO2F4", "space_group": "Ama2", "property": "point defect", "of": {"defect": "interstitial H"}, "method": {"name": "r²SCAN supercell at one k-point, searched from several starting structures in PBEsol, corrected for its size, and set against HSE06's band edges", "program": "VASP 6.6.1, with our DFT code for the band edges and the permittivity, and pydefect 0.10.1 for the correction"}, "notes": ["Charges from +1 to −3 were calculated, in a supercell of 72 atoms whose images lie 10.4 Å apart. There, at one mean-value k-point, away from Γ, VASP relaxed 17 defect structures with PBEsol, and then, with r²SCAN, the best at each charge that the defect held. A relaxation stops, often at its first step in the second functional, once it is predicted to gain under 4 meV more in the first or 8 meV in the second, and that gain is counted. One that runs out of steps may have up to 50 meV left. The size correction (after Kumagai and Oba) uses a static permittivity of 6.1 to 7.8 by axis.", "Only its likeliest places were calculated, so a lower one may have been missed. Only the nearest neighbours are listed, so longer bonds may be left out.", "The remaining notes are on the crystal's structure and ground state.", "In a wide-gap oxide of Ti, V, Nb, Ta, Mo or W, the gap in r²SCAN is typically 0 to 15% below the measured edge of absorption, by our tests."], "caution": "Some of these results are doubtful; see the notes after them.", "structure": {"cell": {"a": 7.06, "b": 14.106, "c": 6.044}, "sites": [["Rb", "4b", 0.25, 0.0475, 0], ["Rb", "4b", 0.25, 0.2282, 0.4877], ["Mo", "4b", 0.25, 0.385, 0.0106], ["O", "8c", 0.0619, 0.3839, 0.1918], ["F", "4b", 0.25, 0.018, 0.458], ["F", "4b", 0.25, 0.2475, 0.974], ["F", "8c", 0.0694, 0.378, 0.7449]], "relaxed_in": "r²SCAN", "starting_structure": "a calculated one from the Materials Project"}, "values": {"stable_charges": null, "transition_levels": null, "formation_energy_with_fermi_level_at_valence_band_top_eV": null, "formation_energy_with_fermi_level_in_mid_gap_eV": null}, "ground_state": {"method": "r²SCAN", "program": "our DFT code", "energy_above_hull_meV_per_atom": 0, "magnetic_order": "none"}, "notes_on_the_results": {"notes": ["The band edges are HSE06's, by our DFT code, 5.1 eV apart. Aligned by the mean electrostatic potential, HSE06's valence-band top lies 0.81 eV below r²SCAN's, and its conduction-band bottom 0.44 eV above r²SCAN's, whose gap is 3.86 eV with the supercell's settings. Unless it is said below, a deep level stays put while those edges move, so its depth changes by that edge's shift.", "The defect's levels aren't settled, since at a charge of −3 a run didn't finish or didn't settle.", "The study goes on without counting those runs of the defect, so none of the numbers below is settled. That leaves no calculated state at a charge of −3, though one there may be stable. It may lie far lower, so any formation energy below may be far too high, and any charge beyond those that were calculated is a guess. As the Fermi level rises through the gap, the defect's charge goes from +1 to 0. (+1/0) lies 3.12 eV above the valence-band top and 1.99 eV below the conduction-band bottom. A missing state could only deepen the donor level.", "At a charge of +1, it has 1 O at 1.02 Å. At a charge of 0, with one unpaired electron and 82% of the atoms' spin on one Mo, it has 1 O at 0.98 Å.", "Formation energy, not settled: 0.04 eV with the Fermi level in mid-gap (−2.52 eV at the valence-band top and 0.60 eV at the conduction-band bottom), under the conditions of growth that favour the defect most, with a chemical potential, counted from the element at 0 K, of −0.71 eV for H, in equilibrium with H₂ gas at 1000 K and 1 bar. Steam and other gaseous compounds are counted only as solids at 0 K, so in a crystal that hydrogen reduces easily the true energy is higher. Where the energy is below zero, the defect would form until it had moved the Fermi level. From H₂ gas at 1000 K and 1 bar, whatever else that would form, H⁺ costs −2.52 eV with the Fermi level at the valence-band top.", "At a charge of 0 the defect can capture a hole from the valence-band top, which frees 3.12 eV. Its luminescence isn't settled, since its levels aren't, so these numbers are only for information. The atoms then move, by 4.3 amu^½ Å in mass-weighted distance, and give 1.24 eV to phonons, so the emission peaks at 1.88 eV. Of that relaxation, 0.44 eV is the correction for the cell's size, mostly for the ions' polarisation beyond it. The motion and its forces are only those within the cell. By the forces that set off that motion, the phonons' mean energy is 68 meV, and so the Huang–Rhys factor is 18. That makes the band 0.69 eV wide at half its height in the cold, and 0.74 eV at 300 K. The two states' parabolas cross 0.72 eV up, which is the classical barrier to capture without light. Any error in HSE06's gap passes into these energies.", "At a charge of −3 at least one starting structure didn't settle, or rearranged the whole cell, and is left out. In r²SCAN the lowest state at a charge of −1 came from the proton's own structure, and lies 1.36 eV below the best from the other starting structures. From +1 to that state the H stays bonded to O, and the highest filled orbital then has its largest share, 56%, on one Mo.", "Another form of this crystal is 1 meV per atom lower, so this one may be unstable to a distortion that this supercell can't hold."], "on_the_method": {"known_error": "This sort of defect wasn't checked systematically, but donors' levels deeper than 0.1 eV were 0.4 eV from measured ones on average, and anion vacancies' 0.6 eV; formation energies were 0.5 eV off for Schottky and Frenkel pairs, nearly all in halides, and a like calculation of neutral oxygen vacancies was 0.8 eV off."}}, "run_times": {"this_property": ["Our DFT code, r²SCAN single point (18 atoms, 36 k-points): 19 s on 4 vCPUs (Intel Xeon).", "Our DFT code, HSE06 single point with band energies (18 atoms, 3×3×3 k-mesh, bands at 2 k-points): 37 s on 16 vCPUs (AMD EPYC).", "Our DFT code, r²SCAN single point with band energies (18 atoms, 72 k-points, bands at 4 k-points): 32 s on 4 vCPUs (Intel Xeon).", "Our DFT code, r²SCAN DFPT Γ-point phonons, permittivity and Born charges with their ground state (18 atoms, 36 k-points, further k-points of its own for the field's response): 31 s on 16 vCPUs (AMD EPYC).", "pydefect, finite-size charge corrections, 19 runs: 1 to 4 s each on 4 vCPUs, summing to 48 s.", "Its runs, timed or not, include those on the perfect crystal, and any on an element, but not those behind its hull of competing phases."]}}